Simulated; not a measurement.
{"formula": "AcMgZn2In", "space_group": "I-4m2", "property": "Bader charges", "method": {"name": "r²SCAN, with Bader's analysis of the density", "program": "our DFT code", "known_error": "In our tests on over 100 crystals, our DFT code's and VASP's mean charges of an element differed by 0.01 e in the median, and by about 0.3 e at most, in perchlorates, where our DFT code's match a calculation with all the electrons."}, "notes": ["A Bader charge is not an oxidation state: in a salt it's usually smaller, and in an alloy it also counts how the atoms share the space.", "Our own script averages the atoms' charges, and gives any maximum of the density on a bond between two like atoms of a non-metal or metalloid to those atoms.", "Electrons between the atoms, as in an electride, count as an atom's unless the density has a maximum there.", "The values leave out spin–orbit coupling."], "structure": {"cell": {"a": 4.517, "c": 11.639}, "sites": [["Ac", "2a", 0, 0, 0], ["Mg", "2c", 0, 0.5, 0.25], ["Zn", "4e", 0, 0, 0.3922], ["In", "2d", 0, 0.5, 0.75]], "relaxed_in": "r²SCAN", "starting_structure": "a calculated one from the Alexandria database"}, "values": {"mean_charges_e": {"Ac": 1.57, "Mg": 1.37, "Zn": -1.08, "In": -0.79}, "mean_basin_volumes_Å3": {"Ac": 28.2, "Mg": 8.3, "Zn": 25.9, "In": 30.3}}, "ground_state": {"method": "r²SCAN", "program": "our DFT code", "energy_above_hull_meV_per_atom": 0, "magnetic_order": "none"}, "run_times": {"this_property": ["Our DFT code, r²SCAN single point with Bader charges (5 atoms, 864 k-points): 39 s on 4 vCPUs (Intel Xeon)."]}}